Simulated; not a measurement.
{"formula": "W2Se3S", "space_group": "P-6m2", "property": "lattice thermal conductivity", "of": {"temperature_K": 600}, "method": {"name": "the phonons' Boltzmann equation with three-phonon, four-phonon and isotope scattering, and wave-like tunnelling between branches, on forces from r²SCAN+rVV10", "program": "The DFT code, phono3py 4.13 and FourPhonon 1.3, with our own scripts for the force constants", "known_error": "In our test of r²SCAN+rVV10 near 300 K on 14 crystals of layers or chains, and none of molecules, it was typically a factor of 1.4 from the measured value, and mostly too high."}, "notes": ["Se and S are ordered here on sites with like surroundings, over which a real sample may mix them at random. The conductivity is the ordered model's. Scattering by disorder is left out, so the disordered alloy's may be several times lower, above all where it mixes unlike masses.", "The conductivity is a mean over directions, for the perfect lattice as it is at 0 K, whether or not that survives to this temperature.", "The force constants were fitted to the forces in 90 randomly displaced supercells, with Born charges found by perturbation theory with r²SCAN.", "Across weak bonds the value is the least sure: in three layered crystals, other random supercells moved it by 11 to 24%, and the ratio of the best direction to the worst by up to 37%.", "The strongest bonds set the cubic forces' share, which says little of a loosely held atom.", "The carriers' medians are weighted by the heat that each mode carries, and that of the free path needn't be the product of the other two. These medians follow whichever modes still carry the heat, so more scattering can raise them.", "The carriers' speed along a direction is only its part that way, and the figures that name no direction are of the mean.", "Branches are counted from the lowest at each wavevector.", "The phonons' mesh has 675 wavevectors, and a listed mode's share of the heat is that of all its equivalent wavevectors together. The modes nearest Γ also stand for the longer waves that the mesh misses, so their shares, and those of the lowest frequencies, depend on the mesh.", "The grains' walls are taken to scatter every phonon.", "Wavevectors q are in the reciprocal axes of the conventional cell.", "The values leave out spin–orbit coupling."], "caution": "The crystal's structure or ground state is in some doubt; see the notes after the results.", "structure": {"cell": {"a": 3.265, "c": 25.983}, "sites": [["W", "1a", 0, 0, 0], ["W", "1b", 0, 0, 0.5], ["W", "2h", "1/3", "2/3", 0.2543], ["Se", "2g", 0, 0, 0.1897], ["Se", "2g", 0, 0, 0.3188], ["Se", "2h", "1/3", "2/3", 0.0646], ["S", "2h", "1/3", "2/3", 0.441]], "relaxed_in": "r²SCAN+rVV10", "starting_structure": "a calculated one from the Alexandria database"}, "values": {"conductivity_W_per_m_K": 25, "conductivity_by_axis_W_per_m_K": {"a": 38, "b": 38, "c": 0.65}, "isotopically_pure_conductivity_W_per_m_K": 27, "conductivity_in_100_nm_grains_W_per_m_K": 13, "lattice_thermal_diffusivity_mm2_per_s": 13, "isochoric_heat_capacity_MJ_per_m3_K": 2.02, "heat_carriers": {"median_free_path_nm": 100, "median_speed_km_per_s": 2.6, "median_lifetime_ps": 29, "percent_of_heat_capacity_that_carries_half_the_heat": 4.2}, "heat_carriers_along_the_best_direction": {"median_speed_km_per_s": 2.3, "median_lifetime_ps": 29, "percent_of_heat_capacity_that_carries_half_the_heat": 2.5}, "heat_carriers_along_the_worst_direction": {"median_speed_km_per_s": 1.3, "median_lifetime_ps": 74, "percent_of_heat_capacity_that_carries_half_the_heat": 0.03}, "frequency_below_which_heat_is_carried_cm-1": {"50%": 83, "90%": 127}, "percent_of_heat_by_frequency_cm-1": {"0 to 40": 13, "40 to 60": 13, "60 to 80": 21, "80 to 100": 18, "100 to 120": 20, "120 to 140": 10, "140 to 160": 3, "over 160": 3}, "percent_of_heat_by_branch": {"1": 7, "2": 6, "3": 6, "4": 7, "5": 6, "6": 6, "7 to 36": 62}, "modes_that_carry_the_most_heat": [{"branch": 9, "at": "q = (1/15, 0, 1/3)", "equivalent_wavevectors": 12, "frequency_cm-1": 39, "speed_km_per_s": 4.3, "lifetime_ps": 43, "percent_of_heat": 1.9}, {"branch": 12, "at": "q = (2/15, 1/15, 1/3)", "equivalent_wavevectors": 24, "frequency_cm-1": 103, "speed_km_per_s": 3.6, "lifetime_ps": 40, "percent_of_heat": 1.9}, {"branch": 12, "at": "q = (2/15, 0, 1/3)", "equivalent_wavevectors": 12, "frequency_cm-1": 83, "speed_km_per_s": 4.3, "lifetime_ps": 51, "percent_of_heat": 1.6}, {"branch": 8, "at": "q = (1/15, 0, 0)", "equivalent_wavevectors": 6, "frequency_cm-1": 38, "speed_km_per_s": 4.7, "lifetime_ps": 48, "percent_of_heat": 1.5}, {"branch": 8, "at": "q = (1/5, 2/15, 1/3)", "equivalent_wavevectors": 24, "frequency_cm-1": 108, "speed_km_per_s": 2.6, "lifetime_ps": 57, "percent_of_heat": 1.4}, {"branch": 9, "at": "q = (1/15, 1/15, 1/3)", "equivalent_wavevectors": 12, "frequency_cm-1": 64, "speed_km_per_s": 4.1, "lifetime_ps": 39, "percent_of_heat": 1.2}, {"branch": 12, "at": "q = (1/15, 0, 1/3)", "equivalent_wavevectors": 12, "frequency_cm-1": 47, "speed_km_per_s": 4.6, "lifetime_ps": 29, "percent_of_heat": 1.1}, {"branch": 9, "at": "q = (2/15, 0, 1/3)", "equivalent_wavevectors": 12, "frequency_cm-1": 73, "speed_km_per_s": 4.0, "lifetime_ps": 41, "percent_of_heat": 1.1}], "heat_capacity_weighted_anharmonic_linewidth_percent_of_frequency": 0.45, "cubic_forces_at_classical_thermal_displacements_percent_of_harmonic": 17, "four_phonon_percent_of_heat_carrying_phonons_scattering": 6, "tunnelling_percent_of_conductivity": 0}, "ground_state": {"method": "r²SCAN+rVV10", "program": "dft", "energy_above_hull_meV_per_atom": 10, "magnetic_order": "none"}, "notes_on_the_results": {"notes": ["The conductivity would be 12% higher without four-phonon scattering, and 22% lower in the relaxation-time approximation.", "Our own correction for the longest sound waves, which phono3py's mesh samples poorly, gives 3% of the conductivity.", "A separate calculation of its harmonic spectrum, by frozen waves, found no imaginary mode at its own wavevectors.", "The remaining notes are on the crystal's structure and ground state.", "At its size, the gap in r²SCAN+rVV10 is typically 20 to 40% too narrow, by our tests, and can be under half the real one."]}, "run_times": {"this_property": ["Drawing of randomly displaced supercells: 1 s on 4 vCPUs (AMD EPYC).", "r²SCAN+rVV10 single point, 94 runs: from 7 s (36 atoms, 9 k-points) to 31 s (60 atoms, 10 k-points) on 16 vCPUs, summing to 29 min.", "r²SCAN DFPT permittivity and Born charges with their ground state (12 atoms, 288 k-points, 288-point k-mesh for the density and further k-points of its own for the field's response): 61 s on 16 vCPUs (AMD EPYC).", "phono3py and FourPhonon, phonon Boltzmann transport with three-phonon scattering and randomly sampled four-phonon processes, after a fit of force constants to given forces (12 atoms, 675 three-phonon q-points): 3.3 min on 16 vCPUs (Intel Xeon).", "Together these used 8.9 vCPU-hours."]}}